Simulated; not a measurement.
{"material": "amorphous In₁₉Si₁₇Se₆₄", "nominal_atomic_percent": {"In": 19.0, "Se": 64.0, "Si": 17.0}, "how_its_cells_were_made": "A learned potential (a NEP) cooled 6 melts of about 100 atoms (starting temperature 1200 K) at 0.7 K/ps, under 0.3 GPa, and another, PET-MAD, annealed them. VASP, in r²SCAN+rVV10 without spin, then relaxed each glass's atoms and volume at 0 K. The melts were cooled under a load, which was chosen to bring six trial glasses near their measured densities. So fast a quench leaves more disorder than a real glass has, and the composition may really crystallise or unmix.", "cell": "Number 3 of 6. One cell's values scatter about the glass's.", "atoms_in_the_cell": {"In": 18, "Se": 63, "Si": 17}, "structure": {"method": "A learned potential's quench, last relaxed in r²SCAN+rVV10 by our DFT code.", "cubic_cell_side_angstrom": 14.337, "positions_angstrom": {"In": [[14.12, 9.56, 7.66], [9.4, 10.47, 10.48], [14.24, 9.8, 13.88], [11.25, 13.82, 9.38], [8.47, 7.42, 9.38], [8.5, 7.74, 13.36], [10.44, 11.58, 0.59], [4.45, 5.04, 8.43], [10.41, 9.86, 6.54], [3.4, 1.59, 3.12], [1.9, 7.97, 10.53], [4.52, 1.81, 6.44], [12.24, 11.39, 3.62], [1.19, 4.43, 10.95], [1.14, 11.37, 10.54], [4.17, 13.22, 1.17], [13.61, 13.16, 13.98], [12.83, 3.52, 8.7]], "Se": [[6.03, 13.57, 10.35], [6.88, 9.81, 2.66], [4.16, 1.41, 0.31], [3.12, 4.87, 0.26], [8.38, 12.9, 1.57], [1.58, 11.6, 7.8], [8.63, 8.49, 5.27], [4.62, 2.33, 8.98], [1.95, 7.89, 7.67], [7.41, 9.73, 9.07], [3.01, 11.1, 4.06], [13.8, 13.47, 10.0], [5.09, 11.33, 14.16], [1.35, 3.19, 3.18], [1.35, 2.03, 10.14], [2.02, 8.1, 13.4], [10.68, 3.55, 1.34], [5.69, 6.18, 6.48], [11.8, 1.94, 10.59], [7.22, 5.14, 9.59], [12.76, 7.54, 13.71], [9.7, 13.06, 11.44], [14.07, 12.86, 4.82], [6.13, 6.95, 12.72], [1.68, 13.82, 1.78], [7.85, 0.77, 13.52], [0.15, 10.26, 2.23], [5.4, 13.95, 3.41], [12.08, 5.36, 4.61], [12.04, 13.4, 1.71], [5.31, 3.16, 4.33], [10.58, 14.18, 6.95], [0.37, 6.5, 2.17], [13.98, 1.27, 13.38], [3.4, 5.82, 10.72], [8.67, 4.76, 4.61], [5.42, 3.35, 12.09], [10.17, 8.02, 11.34], [13.67, 2.14, 6.72], [9.07, 4.47, 12.6], [6.87, 3.67, 1.28], [10.96, 1.71, 4.1], [9.74, 11.87, 4.76], [8.93, 6.76, 1.34], [11.32, 10.98, 8.72], [10.76, 9.49, 2.26], [10.54, 6.92, 7.74], [12.14, 11.22, 12.91], [4.8, 9.75, 6.6], [3.62, 10.02, 10.31], [0.95, 4.47, 13.68], [8.35, 10.34, 13.46], [13.91, 9.2, 10.32], [10.35, 3.49, 7.51], [6.83, 0.5, 6.73], [2.6, 4.22, 6.61], [2.63, 0.23, 5.61], [8.36, 1.84, 9.9], [1.49, 11.9, 13.08], [3.72, 6.37, 3.48], [12.77, 9.16, 5.55], [5.46, 12.05, 6.67], [13.5, 5.62, 9.94]], "Si": [[10.58, 3.91, 3.61], [10.35, 5.36, 6.09], [4.22, 5.0, 5.22], [7.11, 11.2, 0.88], [8.83, 4.67, 0.55], [2.17, 5.11, 2.36], [8.95, 10.0, 3.65], [7.86, 0.15, 11.33], [4.09, 12.88, 4.99], [1.12, 12.11, 3.22], [11.48, 1.8, 6.31], [6.51, 0.97, 8.89], [6.19, 2.28, 13.94], [0.4, 6.71, 14.24], [6.96, 5.05, 11.88], [3.07, 9.85, 8.05], [13.87, 1.11, 11.16]]}}, "density": {"method": "The volume that VASP's r²SCAN+rVV10 gave after the learned potential's quench.", "known_error": "It was about 4% under the measured density in 32 chalcogenide glasses and films.", "g_per_cm3": 4.24}, "thermal_conductivity": {"method": "Calculated by the harmonic theory of Allen and Feldman, in r²SCAN+rVV10 without spin, by our plane-wave PAW DFT code. That relaxed the cell's atoms again at its volume, to 0.003 eV/Å, and found its force constants by perturbation theory, at 300 eV and Γ. They were interpolated to 4×4×4 wavevectors, with the long-ranged forces of the Born charges. A mode's diffusivity sums its couplings to the others by the heat flux, and we gave that sum's delta function a Gaussian's standard deviation of 0.47 meV, which is four spacings of the lower half of the modes. The modes have Bose–Einstein statistics, and the structure is frozen at every temperature. Anharmonicity, the long free paths of sound waves, any electrons' heat and a film's interfaces are left out.", "known_error": "It usually reads low, and it failed its check on changes. For about 35 chalcogenide glasses and films at room temperature, it gave a median of about 0.75 of the measured value, and 0.6 to 1.15 for eight in ten. Most bulk selenides read about 0.7, as did Ge₂Sb₂Te₅, the best-measured film, while one laboratory's films and two Te-rich glasses mostly read high. It followed the changes among bulk Ge–Ga–Se glasses, but among like tellurides it did worse than assuming none. Other temperatures are unchecked, and many such glasses soften or crystallise below 600 K.", "at_300_k_w_per_m_k": 0.157, "along_x_y_and_z_at_300_k_w_per_m_k": [0.111, 0.164, 0.195], "by_temperature_w_per_m_k": {"100 K": 0.135, "150 K": 0.146, "200 K": 0.152, "250 K": 0.155, "300 K": 0.157, "400 K": 0.159, "500 K": 0.16, "600 K": 0.161}}, "dielectric_response": {"method": "Perturbation theory in r²SCAN+rVV10 by our DFT code, on one shifted k-point, with the ions' part from the harmonic modes at Γ. One soft mode can dominate that part in a cell.", "known_error": "These weren't checked against measurements, and defect levels in a quenched cell's gap can inflate them. In 99 chalcogenide cells the electronic constant was a median 6% above that of a method in VASP, and the static one 9%.", "electronic_dielectric_constant": 5.77, "static_dielectric_constant": 10.7, "mean_born_charges_e": {"In": 2.85, "Se": -1.47, "Si": 2.42}}, "run_times": ["r²SCAN+rVV10 relaxation, perturbation theory with a field and Allen–Feldman sums in our DFT code (98 atoms): 782 s on 16 vCPUs (AMD EPYC)."]}